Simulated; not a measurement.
{"formula": "Sc5NiRu4", "space_group": "P4/mmm", "property": "optical response and colour of a metal", "method": {"name": "r²SCAN", "program": "dft", "known_error": "In our tests on 21 metals, its reflectance near 633 nm missed the measured one by 4 percentage points in the median, but by 19 to 28 in copper, TiN and AuAl₂, and in an earlier test by 38 in VN."}, "notes": ["The spectrum is that of independent particles, without local fields or spin–orbit coupling. The free electrons' damping isn't calculated, but taken as 0.1 eV. The transitions between bands are smeared by 0.1 eV, and their lifetimes, which would smooth peaks and dips, are left out.", "A reflectance is a flat surface's at normal incidence, and the colour is that of its mirror reflection in daylight. They and ε are means over polarisations. The film is free-standing and has that mean ε, and the sunlight is AM1.5G. The sphere is far smaller than the wavelength, and a value for a range is a mean over photon energy. The dip is the lowest clear local minimum from 390 to 750 nm, and its place is only rough.", "The lowest plasmon is taken as the first energy at which ε₁ rises through zero with an ε₂ under 2, or under 5 if that zero is sharp. The strongest peak of energy loss can lie far higher. Over 8 eV ε₁ often grazes zero, so the plasmon can be many eV wide, and another zero could have counted. Its energy hasn't been tested against measurement."], "values": {"unscreened_plasma_energy_of_free_electrons_eV": 5.59, "polarisation_of_plasmon_and_onset": "none, as they are those of the mean ε", "lowest_plasmon_eV": 11.46, "interband_onset_eV": null, "reflectance_percent": {"450 nm": 39, "550 nm": 41, "633 nm": 38, "650 nm": 38}, "permittivity_at_633_nm": {"ε1": 2.3, "ε2": 8.9}, "dip_in_reflectance": {"wavelength_nm": 610, "reflectance_percent": 37}, "interband_ε2": {"0.5 eV": 57, "0.75 eV": 27, "1 eV": 16, "1.25 eV": 11, "1.5 eV": 9.7, "2 eV": 9.0, "3 eV": 13, "5 eV": 12}, "colour_CIELAB": {"L*": 69, "a*": -4, "b*": 0, "C*": 4}, "sunlight_absorbed_by_an_opaque_piece_percent": 41, "daylight_through_a_10_nm_film_percent": 36, "width_of_hyperbolic_range_eV": 0.0, "absorption_of_a_small_sphere_in_water_um2_per_um3": {"400 to 700 nm": 16, "700 to 1350 nm": 8.6}, "mean_interband_ε2_from_800_to_2500_nm": 21}, "structure": {"cell": {"a": 3.197, "c": 15.791}, "sites": [["Sc", "1a", 0, 0, 0], ["Sc", "2g", 0, 0, 0.201], ["Sc", "2g", 0, 0, 0.4001], ["Ni", "1d", 0.5, 0.5, 0.5], ["Ru", "2h", 0.5, 0.5, 0.1015], ["Ru", "2h", 0.5, 0.5, 0.3058]], "relaxed_in": "r²SCAN", "starting_structure": "a calculated one from the Open Quantum Materials Database"}, "ground_state": {"method": "r²SCAN", "program": "dft", "energy_above_hull_meV_per_atom": 7, "magnetic_order": "none"}, "notes_on_the_results": {"notes": ["The mean ε₁ first rises through zero at 1.87 eV, but with an ε₂ of 8.3 that is too damped to count as a plasmon. The lowest zero that is sharp, or has little loss, is the plasmon at 11.46 eV.", "Up to 8 eV, the mean ε₂ of the transitions between bands has a local peak of 20 at 4.1 eV. It is already over 1 at 0.3 eV, the lowest energy that is looked at, so no onset is given. A clear window, in which it stays under 1 just above the plasmon, is looked for only where the plasmon lies under 5 eV.", "At 633 nm, by axis, ε is 4.1 + 9.1i across c and −1.3 + 8.4i along c. Depending on the polarisation, it reflects 35% across c and 43% along c, a contrast of 8 points.", "Between 0.5 and 5 eV, a small sphere of it in water absorbs with its most prominent peak at 1.74 eV, where its cross-section for each volume is 22 μm² per μm³ and ε is −2.2 + 7.4i for the polarisation that absorbs most. By 5 eV that cross-section has risen further, to 43. The sphere's plasmon needs ε₁ near −3.5 and a small ε₂.", "From 1.82 eV to 2.01 eV, ε₁ is negative for one polarisation and positive for another. But to count as hyperbolic it has to be larger in size than ε₂ in both, and no such range is 0.05 eV wide. Within that stretch it comes nearest at 1.90 eV, where ε is 2.7 + 8.2i across c and −2.7 + 8.9i along c."]}, "run_times": {"this_property": ["r²SCAN single point with independent-particle optics (10 atoms, 392 k-points, 99 empty bands): 29 min on 4 vCPUs (AMD EPYC)."]}}